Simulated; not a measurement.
{"formula": "AgAuF4", "space_group": "I4/mcm", "property": "point defect", "of": {"defect": "Ag vacancy"}, "method": {"name": "HSE06 supercell at one k-point, with the atoms held where r²SCAN left them after a search in PBEsol, and corrected for its size", "program": "VASP 6.6.1, with our DFT code for the band gap and the permittivities, and pydefect 0.10.1 for the correction", "known_error": "This sort of defect wasn't checked systematically, but donors' levels deeper than 0.1 eV were 0.3 eV from measured ones on average, and anion vacancies' 0.5 eV; it binds localised holes less deeply than our study in r²SCAN, by up to 2 eV in the widest gaps."}, "notes": ["Charges from +1 to −1 were calculated, in a supercell of 60 atoms whose images lie 10.5 Å apart. There, at one mean-value k-point, away from Γ, VASP relaxed six defect structures with PBEsol, and then, with r²SCAN, the best at each charge that the defect held. A relaxation stops, often at its first step in the second functional, once it is predicted to gain under 4 meV more in the first or 8 meV in the second, and that gain is counted. One that runs out of steps may have up to 50 meV left. The size correction (after Kumagai and Oba) uses a static permittivity of 5.6 to 6.9 by axis.", "The remaining notes are on the crystal's structure and ground state.", "r²SCAN puts Cu's and Ag's filled d levels too high, so such a compound's gap is typically 1 to 2 eV too narrow, and can close."], "caution": "Some of these results are doubtful; see the notes after them.", "values": {"stable_charges": null, "transition_levels": null}, "structure": {"cell": {"a": 5.731, "c": 10.746}, "sites": [["Ag", "4a", 0, 0, 0.25], ["Au", "4d", 0, 0.5, 0], ["F", "16l", 0.1709, 0.6709, 0.1277]], "relaxed_in": "r²SCAN", "starting_structure": "a measured one from the Crystallography Open Database"}, "ground_state": {"method": "r²SCAN", "program": "our DFT code", "energy_above_hull_meV_per_atom": 0, "magnetic_order": "none"}, "notes_on_the_results": {"notes": ["VASP then ran HSE06 on two of the defect's structures and on the perfect cell, with the atoms held. Those are the states that were stable in r²SCAN or might become so, and the hybrid hasn't tested any other charge. The valence-band top is the perfect cell's highest level, moved by r²SCAN's step from its k-point to the true top, and the gap of 2.7 eV is HSE06's by our DFT code. These values leave out spin–orbit coupling, which narrows the ground state's gap by 0.03 eV.", "Its levels in HSE06 aren't settled, since not every run finished soundly.", "Counting from the valence-band top, the study from r²SCAN's energies, in the same gap, has (0/−1) at 0.68 eV. That study's energy at a charge of 0 isn't plain r²SCAN's, whose self-interaction tends to spread a carrier. The trapped hole's energy is taken from its orbital, as calculated in the same structure without that carrier.", "These further numbers aren't settled. HSE06 has only a state at a charge of −1, and so no level."]}, "run_times": {"this_property": ["Our DFT code, r²SCAN single point, 2 runs (12 atoms): 8 s (75 k-points) and 9 s (245 k-points) on 4 vCPUs (AMD EPYC).", "Our DFT code, HSE06 single point with band energies (12 atoms, 5×5×5 k-mesh, bands at 1 k-point): 54 s on 16 vCPUs (AMD EPYC).", "Our DFT code, r²SCAN single point with band energies (12 atoms, 5×5×5 k-mesh, bands at 4 k-points): 8 s on 4 vCPUs (AMD EPYC).", "Our DFT code, r²SCAN DFPT Γ-point phonons, permittivity and Born charges with their ground state (12 atoms, 147 k-points, further k-points of its own for the field's response): 42 s on 16 vCPUs (AMD EPYC).", "pydefect, finite-size charge corrections, 9 runs: 3 to 4 s each on 4 vCPUs, summing to 28 s.", "Its runs, timed or not, include those on the perfect crystal, and the semilocal search for the defect's structures."]}}